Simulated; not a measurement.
{"formula": "LaBiO3", "space_group": "R3c", "property": "Raman spectrum", "method": {"name": "harmonic modes at Γ, from force constants, Born charges and Raman tensors by perturbation theory in r²SCAN, with Placzek's formula for a powder's areas at 532 nm and 300 K, off resonance", "program": "The DFT code, with our own scripts for the modes, their symmetries and their areas", "known_error": "In our tests on 40 insulators, half of 110 measured Raman lines were met within 1.4%, and nine in ten within 7%; the line of largest area was the one that is measured strongest in 8 of 10 crystals (whose spectra we took from memory), and no efficiency was set against a measured one."}, "notes": ["Strongest means of largest area. Widths aren't calculated, and a narrow line may stand taller.", "Only a few kinds of bond are examined in naming a mode's motion, so it may also stretch others.", "Polar modes are given at their transverse frequencies, with only the Raman area that is scattered within about 15 cm⁻¹ of those. Their longitudinal and oblique waves scatter at other frequencies, and are left out of the lines, the total and the shares.", "The vibrations are calculated without spin–orbit coupling, which can shift them with such heavy atoms.", "The remaining notes are on the crystal's structure and ground state.", "With spin–orbit coupling a gap in r²SCAN is usually too narrow, so it needn't be nearer the real one than the gap without."], "caution": "Some of these results are doubtful; see the notes after them.", "structure": {"cell": {"a": 6.343, "c": 14.748}, "sites": [["La", "6a", 0, 0, 0], ["Bi", "6a", 0, 0, 0.2247], ["O", "18b", 0.0137, 0.27, 0.1279]], "relaxed_in": "r²SCAN", "starting_structure": "a calculated one from the Materials Project"}, "values": {"lines_allowed_by_symmetry": 13, "strongest_line_cm-1": 85, "strongest_line_percent_of_area": 18, "strongest_line_efficiency_1e-9_per_cm_per_sr": 780, "total_efficiency_1e-9_per_cm_per_sr": 4300, "lines": [{"frequency_cm-1": 85, "symmetry": "E", "area_percent_of_strongest": 100, "kinetic_energy_and_motion": "Bi 78%, La 18%"}, {"frequency_cm-1": 125, "symmetry": "E", "area_percent_of_strongest": 25, "kinetic_energy_and_motion": "La 52%, Bi 44%"}, {"frequency_cm-1": 148, "symmetry": "A1", "area_percent_of_strongest": 91, "kinetic_energy_and_motion": "La 61%, Bi 38%"}, {"frequency_cm-1": 159, "symmetry": "E", "area_percent_of_strongest": 11, "kinetic_energy_and_motion": "La 74%, Bi 18%"}, {"frequency_cm-1": 213, "symmetry": "A1", "area_percent_of_strongest": 100, "kinetic_energy_and_motion": "O 97%; stretches Bi–O"}, {"frequency_cm-1": 214, "symmetry": "E", "area_percent_of_strongest": 93, "kinetic_energy_and_motion": "O 91%"}, {"frequency_cm-1": 257, "symmetry": "E", "area_percent_of_strongest": 6, "kinetic_energy_and_motion": "O 96%"}, {"frequency_cm-1": 268, "symmetry": "E", "area_percent_of_strongest": 15, "kinetic_energy_and_motion": "O 90%; stretches Bi–O"}, {"frequency_cm-1": 287, "symmetry": "A1", "area_percent_of_strongest": 18, "kinetic_energy_and_motion": "O 91%"}, {"frequency_cm-1": 338, "symmetry": "E", "area_percent_of_strongest": 12, "kinetic_energy_and_motion": "O 98%; stretches Bi–O"}, {"frequency_cm-1": 377, "symmetry": "E", "area_percent_of_strongest": 37, "kinetic_energy_and_motion": "O 99%"}, {"frequency_cm-1": 403, "symmetry": "E", "area_percent_of_strongest": 7, "kinetic_energy_and_motion": "O 97%; stretches Bi–O"}, {"frequency_cm-1": 439, "symmetry": "A1", "area_percent_of_strongest": 29, "kinetic_energy_and_motion": "O 99%; stretches Bi–O"}], "optical_modes_by_where_symmetry_allows_them": {"Raman and infrared": "4A1 + 9E", "neither Raman nor infrared": "5A2"}, "mean_electronic_permittivity": 5.09}, "ground_state": {"method": "r²SCAN", "program": "dft", "energy_above_hull_meV_per_atom": 83, "magnetic_order": "none"}, "notes_on_the_results": {"notes": ["The line at 213 cm⁻¹ is 100% as strong as the strongest, so a small error could make them change places.", "A separate calculation of its harmonic spectrum, by frozen waves, found no imaginary mode at its own wavevectors.", "The remaining notes are on the crystal's structure and ground state.", "Without spin–orbit coupling, a wide gap in r²SCAN of an oxide of Bi is typically within about 10% of the measured edge of absorption."]}, "run_times": {"this_property": ["r²SCAN DFPT Γ-point phonons, permittivity and Born charges with their ground state (10 atoms, 4×4×4 k-mesh, further k-points of its own for the field's response): 52 s on 4 vCPUs (Intel Xeon 6975P-C).", "r²SCAN DFPT Raman tensors and χ⁽²⁾ with their ground state (10 atoms, 3×3×3 k-mesh, 4×4×4 k-mesh for the density and further k-points of its own for the field's response): 62 s on 16 vCPUs (AMD EPYC).", "Together these used 20 vCPU-minutes."]}}